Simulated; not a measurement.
{"material": "amorphous SiO₂/largely crystalline HfO₂ with an oxide layer of Mg", "family": "dipole layers between amorphous silica and largely crystalline hafnia", "design": {"dopant": "Mg", "codopant": null, "share": 50}, "added_cations_1e14_per_cm2": {"Mg": 7.26}, "method": "Learned potentials made this structure. NEP89 quenched the two films, and PET-MAD relaxed them, and then, with every mass set to 25 u, melted the middle of the stack at 5000 K, held it at 3200 K for 4.5 ps, cooled it to 1400 K in 9 ps and then to 100 K, and relaxed it. r²SCAN at 500 eV (PAW, Γ point, dipole correction) then relaxed it for up to 12 steps, towards 0.12 eV/Å. Atoms tagged 0 stayed where the potentials put them, and those tagged 2 moved as one body. A threshold shift is the vacuum step of a blank, which is the same stack with a layer of HfO₂, less this stack's.", "check_against_measurements": "This method missed its check: for six elements, differences between mean shifts were 0.32 V off, where 0.25 was allowed and predicting no change gives 0.44. That supports a large change's direction, and not its size. The other quantities are unchecked.", "limits": "There is no silicon channel, gate metal or fixed charge, and the layer was put at the interface by hand. The potentials have no explicit long-range electrostatics. PET-MAD's energies favour large dipoles more than r²SCAN's do, so it probably exaggerates differences between layers. The slab's free faces can set its gap.", "note": "This is one small glass. Its step scatters by about 0.8 V from glass to glass, so only the mean of many is a prediction. A state's shares are as the DFT code divides it among the atoms, and another division would give other shares.", "caution": "Some of these results are doubtful; see the notes after them.", "zero_of_the_shifts": "The blank only adds HfO₂ to HfO₂, which should shift nothing, yet its vacuum step lies 0.26 ± 0.05 V from that of the stack with no layer, for an unknown cause. So the zero of these shifts is unsure by about that much, and those from the blank were mostly more negative than the measured ones.", "threshold_shift_of_all_cells_V": {"mean": -0.404, "standard_error": 0.085, "cells": 128, "mean_from_the_stack_with_no_layer": -0.139}, "r2SCAN": {"vacuum_step_hafnia_less_silica_eV": -0.921, "slab_gap_eV": 3.919, "highest_filled_state_shares": {"O": 0.95, "Si": 0.03, "Hf": 0.0, "Mg": 0.02}, "lowest_empty_state_shares": {"O": 0.57, "Si": 0.11, "Hf": 0.12, "Mg": 0.2}, "threshold_shift_V": -0.54, "largest_force_left_eV_per_angstrom": 0.067, "dopants": {"Mg": {"effective_coordination_number": 4.17, "oxygen_bond_angstrom": 2.037, "share_of_its_oxygens_on_Si": 0.71, "share_of_its_oxygens_on_Hf": 0.54}}, "Si_O_Si_bridges": 38, "oxygens_on_one_Si": 21, "O_O_bonds": 0}, "structure_from_the_learned_potentials": {"cell_angstrom": [10.5, 10.5, 28.0], "elements": "O Si O O O O O O O O O O O Si Si Si O O Si Si O O O O Si Si O Si Si O Si O Si O O O O Si O Si Si O O O Si O O O O O Si O O O O O O O Si O Si O Si O O Si Si Si Si O O O Hf O O Hf Hf O O O O O O O O O O O O Hf O O O Hf O Hf O O O O O O Hf O Hf O O Hf Hf Hf O O Hf O O O Hf Hf O O O O Hf O Hf Hf O Hf O Hf O Hf O O Hf Hf O O O Hf O O O Hf Mg O O Mg Mg Mg O Mg O O Mg O Mg O O Mg", "tags": "0110011100010000110011011111000110010011100000101001011000011110001100111112112222211121222111121121222111221121222211221121212211222112221112121111111111111111", "positions_angstrom": [[9.02, 7.674, 6.087], [9.048, 8.444, 12.093], [3.736, 7.718, 10.497], [6.569, 7.898, 8.697], [5.704, 0.952, 7.738], [4.353, 8.975, 15.522], [5.768, 2.608, 9.815], [2.558, 1.362, 10.14], [7.184, 9.766, 6.149], [5.627, 4.313, 5.521], [6.888, 3.154, 7.405], [3.427, 5.338, 11.512], [9.786, 10.264, 6.046], [10.114, 6.482, 6.425], [3.222, 9.884, 6.367], [6.782, 3.162, 5.777], [8.148, 9.798, 12.499], [3.249, 6.646, 15.322], [4.653, 4.762, 6.786], [9.652, 3.538, 6.061], [8.64, 7.136, 12.986], [1.334, 6.761, 10.728], [3.261, 10.345, 7.919], [8.712, 1.73, 11.237], [1.998, 7.272, 14.414], [2.268, 7.744, 9.815], [1.822, 9.368, 9.888], [1.837, 5.575, 11.738], [9.175, 4.836, 8.683], [6.327, 1.685, 5.287], [5.993, 0.391, 6.215], [7.2, 10.23, 10.106], [5.81, 1.593, 13.647], [0.166, 2.249, 5.92], [3.303, 5.57, 6.362], [0.993, 4.226, 11.847], [5.41, 5.811, 7.752], [2.508, 6.942, 6.779], [6.328, 1.208, 12.104], [8.091, 5.586, 13.283], [7.741, 8.852, 9.4], [2.224, 7.022, 8.372], [3.272, 8.268, 6.287], [9.987, 6.098, 8.017], [8.67, 9.215, 6.577], [1.891, 0.118, 5.746], [8.566, 8.068, 10.555], [4.352, 3.371, 7.623], [6.837, 2.436, 14.49], [10.084, 5.055, 5.615], [0.534, 0.724, 6.449], [9.424, 4.106, 10.063], [1.067, 7.062, 6.068], [4.337, 2.247, 13.172], [9.292, 4.718, 14.004], [8.748, 9.251, 8.199], [8.274, 3.358, 5.206], [9.363, 3.619, 7.645], [5.638, 2.512, 8.212], [2.369, 3.698, 14.254], [7.695, 0.496, 11.481], [5.453, 9.022, 17.604], [4.512, 6.574, 11.403], [4.597, 10.316, 5.647], [0.81, 0.624, 8.079], [6.348, 6.304, 8.952], [2.83, 2.206, 13.99], [5.521, 10.056, 15.959], [2.168, 0.381, 8.968], [7.698, 5.417, 8.947], [0.062, 8.999, 12.17], [5.694, 6.074, 10.41], [0.145, 7.72, 17.184], [5.49, 0.166, 14.335], [7.519, 9.067, 19.081], [1.948, 0.856, 22.362], [1.976, 10.077, 18.718], [0.055, 3.722, 19.143], [3.698, 7.254, 22.794], [3.697, 10.061, 22.734], [7.196, 10.063, 22.742], [7.199, 2.005, 22.792], [3.698, 4.812, 22.739], [5.619, 6.658, 16.666], [7.117, 3.851, 19.082], [8.969, 4.016, 16.993], [8.938, 4.859, 20.786], [0.595, 6.124, 18.297], [8.947, 7.58, 20.978], [8.947, 0.858, 22.364], [5.446, 10.107, 20.78], [3.371, 0.984, 18.534], [3.58, 8.836, 19.168], [3.771, 2.346, 17.11], [0.218, 8.859, 19.14], [1.948, 6.106, 22.366], [8.522, 1.316, 17.719], [6.98, 6.356, 18.786], [8.937, 10.107, 20.78], [1.788, 1.283, 13.09], [7.196, 4.814, 22.748], [5.447, 4.858, 20.785], [5.449, 0.857, 22.366], [8.856, 6.708, 17.216], [3.834, 7.862, 17.243], [4.952, 4.091, 16.606], [3.698, 2.002, 22.792], [0.199, 3.443, 21.266], [10.275, 2.487, 17.306], [1.961, 4.736, 18.672], [1.946, 4.854, 20.784], [7.486, 4.776, 12.076], [3.7, 8.692, 21.263], [1.949, 2.328, 20.975], [5.448, 7.579, 20.981], [1.945, 10.103, 20.779], [1.89, 10.004, 12.189], [8.756, 5.125, 18.611], [0.196, 10.062, 22.732], [0.199, 7.254, 22.792], [1.836, 3.286, 17.244], [0.458, 0.888, 18.425], [0.198, 8.691, 21.262], [2.393, 8.654, 13.646], [7.198, 3.448, 21.269], [9.166, 10.3, 18.744], [7.199, 7.256, 22.795], [3.699, 3.443, 21.266], [7.08, 9.514, 15.876], [5.075, 5.561, 15.153], [0.2, 2.003, 22.791], [8.947, 6.108, 22.369], [5.45, 2.33, 20.98], [1.987, 8.781, 17.138], [7.292, 8.003, 17.405], [5.449, 6.107, 22.37], [8.948, 2.331, 20.978], [0.197, 4.812, 22.737], [9.738, 1.931, 15.474], [5.457, 5.011, 18.57], [3.835, 3.639, 19.07], [1.948, 7.577, 20.977], [4.878, 7.087, 12.889], [7.198, 8.697, 21.266], [8.353, 3.436, 15.16], [3.559, 6.086, 18.293], [1.605, 6.178, 13.262], [7.485, 3.518, 10.69], [0.68, 4.482, 13.871], [4.446, 9.01, 13.499], [5.342, 0.915, 16.905], [10.326, 2.886, 11.151], [3.824, 10.153, 11.977], [9.264, 9.254, 16.99], [4.429, 1.396, 11.106], [6.904, 5.577, 14.478], [5.094, 10.464, 18.841], [3.141, 1.529, 15.433], [0.686, 7.288, 15.335], [8.509, 0.392, 15.876]]}, "structure_after_r2SCAN": {"cell_angstrom": [10.5, 10.5, 28.0], "elements": "O Si O O O O O O O O O O O Si Si Si O O Si Si O O O O Si Si O Si Si O Si O Si O O O O Si O Si Si O O O Si O O O O O Si O O O O O O O Si O Si O Si O O Si Si Si Si O O O Hf O O Hf Hf O O O O O O O O O O O O Hf O O O Hf O Hf O O O O O O Hf O Hf O O Hf Hf Hf O O Hf O O O Hf Hf O O O O Hf O Hf Hf O Hf O Hf O Hf O O Hf Hf O O O Hf O O O Hf Mg O O Mg Mg Mg O Mg O O Mg O Mg O O Mg", "tags": "0110011100010000110011011111000110010011100000101001011000011110001100111112112222211121222111121121222111221121222211221121212211222112221112121111111111111111", "positions_angstrom": [[9.02, 7.674, 6.087], [9.068, 8.542, 12.059], [3.695, 7.726, 10.552], [6.569, 7.898, 8.697], [5.704, 0.952, 7.738], [4.286, 9.161, 15.349], [5.764, 2.637, 9.805], [2.484, 1.383, 10.145], [7.184, 9.766, 6.149], [5.627, 4.313, 5.521], [6.888, 3.154, 7.405], [3.388, 5.326, 11.49], [9.786, 10.264, 6.046], [10.114, 6.482, 6.425], [3.222, 9.884, 6.367], [6.782, 3.162, 5.777], [8.156, 9.887, 12.449], [3.132, 6.821, 15.239], [4.653, 4.762, 6.786], [9.652, 3.538, 6.061], [8.591, 7.272, 12.96], [1.297, 6.738, 10.707], [3.261, 10.345, 7.919], [8.779, 1.733, 11.104], [1.925, 7.381, 14.253], [2.245, 7.726, 9.824], [1.833, 9.368, 9.859], [1.791, 5.552, 11.736], [9.175, 4.836, 8.683], [6.327, 1.685, 5.287], [5.993, 0.391, 6.215], [7.18, 10.25, 10.056], [5.902, 1.652, 13.539], [0.166, 2.249, 5.92], [3.303, 5.57, 6.362], [1.009, 4.169, 11.81], [5.41, 5.811, 7.752], [2.508, 6.942, 6.779], [6.409, 1.332, 11.995], [8.11, 5.693, 13.161], [7.731, 8.862, 9.387], [2.224, 7.022, 8.372], [3.272, 8.268, 6.287], [9.987, 6.098, 8.017], [8.67, 9.215, 6.577], [1.891, 0.118, 5.746], [8.581, 8.117, 10.538], [4.352, 3.371, 7.623], [7.071, 2.275, 14.433], [10.084, 5.055, 5.615], [0.534, 0.724, 6.449], [9.465, 4.117, 10.053], [1.067, 7.062, 6.068], [4.462, 2.39, 13.102], [9.334, 4.873, 13.847], [8.748, 9.251, 8.199], [8.274, 3.358, 5.206], [9.363, 3.619, 7.645], [5.638, 2.512, 8.212], [2.499, 3.821, 14.125], [7.731, 0.542, 11.387], [5.395, 9.269, 17.409], [4.476, 6.54, 11.393], [4.597, 10.316, 5.647], [0.81, 0.624, 8.079], [6.348, 6.304, 8.952], [2.918, 2.316, 13.867], [5.464, 10.233, 15.811], [2.168, 0.381, 8.968], [7.698, 5.417, 8.947], [0.073, 9.125, 12.091], [5.651, 6.083, 10.388], [0.145, 8.085, 16.932], [5.452, 0.248, 14.149], [7.466, 9.39, 18.862], [1.91, 1.184, 22.144], [1.932, 10.414, 18.504], [0.034, 4.139, 18.906], [3.659, 7.583, 22.576], [3.659, 10.39, 22.516], [7.158, 10.392, 22.524], [7.161, 2.333, 22.575], [3.66, 5.141, 22.522], [5.619, 6.97, 16.355], [7.081, 4.105, 18.892], [8.906, 4.33, 16.816], [8.9, 5.187, 20.568], [0.923, 6.537, 17.87], [8.909, 7.908, 20.76], [8.909, 1.186, 22.146], [5.408, 10.435, 20.563], [3.356, 1.292, 18.349], [3.52, 9.148, 18.96], [3.743, 2.611, 16.899], [0.181, 9.19, 18.918], [1.91, 6.435, 22.149], [8.501, 1.645, 17.44], [6.893, 6.625, 18.546], [8.899, 10.436, 20.562], [1.889, 1.407, 12.941], [7.158, 5.143, 22.53], [5.409, 5.187, 20.567], [5.411, 1.186, 22.148], [8.904, 7.033, 17.198], [3.746, 8.119, 17.075], [4.921, 4.338, 16.39], [3.66, 2.331, 22.574], [0.16, 3.772, 21.048], [10.256, 2.821, 17.109], [1.971, 5.032, 18.446], [1.907, 5.183, 20.566], [7.494, 4.896, 11.948], [3.662, 9.021, 21.045], [1.91, 2.656, 20.757], [5.41, 7.908, 20.763], [1.907, 10.432, 20.561], [1.937, 10.107, 12.052], [8.646, 5.39, 18.442], [0.158, 10.39, 22.514], [0.161, 7.583, 22.574], [1.822, 3.561, 17.022], [0.408, 1.235, 18.256], [0.16, 9.02, 21.044], [2.446, 8.654, 13.372], [7.16, 3.776, 21.051], [9.121, 10.62, 18.49], [7.161, 7.584, 22.577], [3.66, 3.772, 21.048], [7.045, 9.759, 15.704], [5.04, 5.827, 14.933], [0.162, 2.332, 22.573], [8.908, 6.437, 22.152], [5.412, 2.658, 20.762], [1.967, 9.16, 16.907], [7.283, 8.288, 17.203], [5.411, 6.436, 22.152], [8.91, 2.66, 20.76], [0.159, 5.141, 22.519], [9.856, 2.375, 15.234], [5.407, 5.263, 18.351], [3.808, 3.908, 18.857], [1.91, 7.906, 20.759], [4.873, 7.014, 12.904], [7.159, 9.025, 21.048], [8.249, 3.763, 15.036], [3.652, 6.366, 18.156], [1.527, 6.166, 13.234], [7.552, 3.515, 10.684], [0.655, 4.31, 13.852], [4.446, 9.089, 13.368], [5.313, 1.151, 16.679], [10.444, 2.818, 10.995], [3.877, 10.245, 11.848], [9.216, 9.575, 16.768], [4.468, 1.492, 11.053], [6.931, 5.525, 14.372], [5.058, 10.736, 18.624], [3.107, 1.622, 15.309], [0.587, 7.665, 15.068], [8.335, 0.862, 15.571]]}, "notes_on_the_results": {"known_limit": "The melt's height was fixed by an assumed volume for each oxide, mostly near its crystal's, so the added thickness largely repeats that input, and says little about which volumes suit a glass. Also, the blank's own HfO₂ opens about two Si–O–Si bridges a cell, and leaves about four more oxygens on one Si, so a gain in bridges against the blank needn't mean that a layer makes any. "}, "run_times": ["melt and quench of 2 cells with the learned potential PET-MAD, 64 runs (160 atoms): 1,959 to 4,689 s each on 4 vCPUs (AMD EPYC, Intel Xeon).", "r²SCAN relaxation, 128 runs (160 atoms): 95 to 532 s each on 16 vCPUs (AMD EPYC, Intel Xeon).", "HSE06 single point, 4 runs (160 atoms): 400 to 609 s each on 16 vCPUs (AMD EPYC, Intel Xeon)."]}